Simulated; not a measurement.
{"material": "amorphous Ca₂Sm₂O₅ on GaN", "family": "amorphous insulators on GaN and silicon carbide", "design": {"channel": "GaN", "host": "Ca", "guest": "Sm", "share": 0.5, "nitrogen": 0}, "what": "one cell of amorphous Ca₂Sm₂O₅", "formula": "Ca22Sm22O55", "method": "Quenched from the melt with the learned potential PET-MAD, which also gave the vibrations, and relaxed with its cell in r²SCAN (our DFT code). The gap with vibrations is from one snapshot, so its difference from the gap at rest is noisy. A gap is at Γ. It passes over one filled level for every 20 anions, and up to as many empty ones that are spread over fewer than ten atoms. The optical permittivity is from r²SCAN in VASP.", "check_against_measurements": {"summary": "Barriers for holes were compared with 18 photoemission values from three groups, mostly of simple oxides on GaN. A change of insulator within one group's values was 0.63 eV off, against 1.03 eV for predicting no change, but among the metal oxides alone it was hardly better than predicting no change. Barriers for electrons failed the same check (1.6 eV off, no better than no change), and oxynitrides, the interface's own dipole and the other properties are unchecked.", "properties": {"barrier for holes": {"bar": "missed, with an error in a change of 0.63 eV, where 0.5 was allowed and predicting no change gives 1.03", "least_change_taken_as_resolved": "0.65 eV"}}, "failed": {"barrier for electrons": "an error in a change of 1.63 eV, against a bar of 0.50 and 1.60 for predicting no change"}}, "known_limit": "Against 12 measured cases on GaN and SiC, ten of this method's conduction edges were within about 0.8 eV, as often high as low. MgO's was about 3 eV too low, and that of an oxide of Al and Ti 1.5 eV too high. So a change in the barrier for electrons between insulators was no better than predicting none. Where our DFT code holds a lanthanide's 4f shell in the core, it uses pslibrary's PAW files with an added f projector. That projector was set by agreement with VASP, so a repeat in VASP isn't wholly independent.", "caveats": ["The learned potential treated Sm as Y. DFT has Sm with its 4f shell in the core, so the edges leave out any 4f levels.", "By our own rule, a cell is partly crystallised if its cations' strongest Bragg peak is over half a perfect crystal's. Glassy ones have 0.15 to 0.4 of it, and some lie between.", "The hybrid's gaps of these glasses can miss those of real films by about 2 eV either way. Silica's is 9.9 eV against a measured 8.9 (Afanas'ev and Stesmans, 2000), and MgO's barriers on GaN are 2.3 eV for holes and 0.1 for electrons, against a measured 1.2 and 2.8 (Supardan and colleagues, 2019)."], "quench_ps": 14.1, "partly_crystallised": true, "density_g_cm3": 5.285, "optical_permittivity_zz": 3.584, "gap_ev": {"r2scan": 3.648, "hse06": 4.598, "dielectric_dependent_pbe0": 5.584, "dielectric_dependent_pbe0_with_vibrations": 5.354}, "cations": {"Ca": {"anions_around": 5.318, "median_bond_angstrom": 2.357}, "Sm": {"anions_around": 6.045, "median_bond_angstrom": 2.356}}, "largest_force_left_ev_angstrom": 0.052, "structure_from_learned_potential": {"lattice_angstrom": [[11.519, 0.0, 0.0], [0.0, 11.519, 0.0], [0.0, 0.0, 11.519]], "sites_fractional": [["Ca", 0.6034, 0.9576, 0.635], ["O", 0.6613, 0.6287, 0.3066], ["O", 0.75, 0.4174, 0.951], ["Sm", 0.0471, 0.5874, 0.9034], ["Ca", 0.2192, 0.4222, 0.1284], ["Sm", 0.7869, 0.5376, 0.4509], ["Sm", 0.5481, 0.19, 0.4688], ["Ca", 0.0499, 0.593, 0.5836], ["O", 0.592, 0.0899, 0.0302], ["O", 0.6336, 0.6379, 0.0254], ["O", 0.1348, 0.0021, 0.1354], ["Ca", 0.0896, 0.3059, 0.7456], ["O", 0.8957, 0.212, 0.405], ["Sm", 0.3049, 0.672, 0.9968], ["O", 0.2245, 0.9703, 0.6393], ["Sm", 0.334, 0.8854, 0.5057], ["Ca", 0.2915, 0.6289, 0.3447], ["O", 0.3651, 0.7265, 0.8283], ["Ca", 0.5201, 0.4533, 0.3128], ["Sm", 0.5434, 0.6961, 0.7626], ["O", 0.4585, 0.5205, 0.7561], ["O", 0.2169, 0.7153, 0.5095], ["Sm", 0.0192, 0.8562, 0.0946], ["O", 0.4253, 0.5341, 0.4801], ["Sm", 0.7932, 0.7906, 0.2877], ["Ca", 0.2819, 0.1542, 0.3004], ["Sm", 0.5344, 0.7131, 0.1699], ["O", 0.4225, 0.7928, 0.3316], ["Sm", 0.2976, 0.6138, 0.6616], ["Ca", 0.8004, 0.0319, 0.4298], ["Ca", 0.5627, 0.4597, 0.0059], ["O", 0.0401, 0.195, 0.9212], ["Sm", 0.7658, 0.2858, 0.2839], ["O", 0.2304, 0.5054, 0.9474], ["Ca", 0.9321, 0.0674, 0.8336], ["Ca", 0.5607, 0.7073, 0.4666], ["O", 0.6962, 0.113, 0.5685], ["Ca", 0.2141, 0.1351, 0.9795], ["O", 0.8756, 0.1991, 0.1525], ["O", 0.8833, 0.9257, 0.975], ["Ca", 0.821, 0.2582, 0.5927], ["O", 0.6705, 0.5966, 0.6197], ["O", 0.8904, 0.9457, 0.2277], ["O", 0.9264, 0.6759, 0.4014], ["O", 0.1355, 0.7567, 0.976], ["Sm", 0.6286, 0.211, 0.8593], ["Ca", 0.7812, 0.5265, 0.1179], ["O", 0.6866, 0.3432, 0.7199], ["O", 0.0069, 0.4774, 0.079], ["O", 0.9075, 0.4533, 0.5698], ["Sm", 0.7635, 0.7715, 0.9688], ["Sm", 0.5536, 0.4335, 0.6146], ["Sm", 0.771, 0.0474, 0.0886], ["O", 0.2913, 0.2498, 0.1236], ["O", 0.6629, 0.3758, 0.4475], ["Sm", 0.4891, 0.9518, 0.9429], ["Ca", 0.0221, 0.359, 0.4185], ["O", 0.9798, 0.1625, 0.6662], ["O", 0.6267, 0.8376, 0.8507], ["O", 0.251, 0.229, 0.8016], ["O", 0.8866, 0.7035, 0.1329], ["O", 0.1608, 0.2239, 0.4377], ["O", 0.6549, 0.1281, 0.2989], ["O", 0.6852, 0.8644, 0.4277], ["O", 0.7968, 0.1604, 0.9231], ["O", 0.6671, 0.8598, 0.1497], ["Ca", 0.3594, 0.1057, 0.7165], ["O", 0.1941, 0.4591, 0.6229], ["Ca", 0.2109, 0.8514, 0.803], ["Ca", 0.0749, 0.8209, 0.407], ["O", 0.8622, 0.6506, 0.8642], ["Ca", 0.5511, 0.9603, 0.3053], ["O", 0.6237, 0.3703, 0.1709], ["Ca", 0.3001, 0.3625, 0.4884], ["O", 0.9794, 0.9729, 0.4582], ["O", 0.1547, 0.4825, 0.3197], ["O", 0.1422, 0.7448, 0.2325], ["Sm", 0.801, 0.4899, 0.7791], ["O", 0.4694, 0.7868, 0.6172], ["O", 0.871, 0.4558, 0.2963], ["Sm", 0.0969, 0.0793, 0.5444], ["O", 0.3983, 0.5658, 0.1579], ["O", 0.4069, 0.8157, 0.0737], ["O", 0.4664, 0.0219, 0.4944], ["O", 0.3157, 0.9914, 0.8908], ["Sm", 0.9151, 0.3089, 0.9911], ["O", 0.218, 0.967, 0.3763], ["O", 0.43, 0.2796, 0.3374], ["Ca", 0.3456, 0.3796, 0.8429], ["O", 0.9675, 0.4281, 0.8297], ["O", 0.129, 0.6673, 0.7426], ["Ca", 0.007, 0.0931, 0.269], ["O", 0.4418, 0.2794, 0.6025], ["O", 0.4079, 0.0424, 0.2004], ["Sm", 0.0143, 0.5861, 0.2393], ["O", 0.5374, 0.0632, 0.7852], ["Sm", 0.2847, 0.8997, 0.2036], ["Sm", 0.4866, 0.2132, 0.138], ["O", 0.4858, 0.2972, 0.953]]}, "structure_after_r2scan": {"lattice_angstrom": [[11.703, 0.023, 0.032], [0.023, 11.857, 0.379], [0.032, 0.379, 11.491]], "sites_fractional": [["Ca", 0.5981, 0.9538, 0.6412], ["O", 0.6591, 0.63, 0.3136], ["O", 0.7569, 0.4254, 0.943], ["Sm", 0.0424, 0.5902, 0.905], ["Ca", 0.2543, 0.4199, 0.1601], ["Sm", 0.7851, 0.5301, 0.4508], ["Sm", 0.5474, 0.1895, 0.4691], ["Ca", 0.053, 0.5835, 0.5834], ["O", 0.588, 0.0864, 0.0233], ["O", 0.6224, 0.644, 0.0057], ["O", 0.1308, 0.0078, 0.1303], ["Ca", 0.0929, 0.3084, 0.7417], ["O", 0.9041, 0.2007, 0.4089], ["Sm", 0.295, 0.6736, 0.0141], ["O", 0.2253, 0.9758, 0.6423], ["Sm", 0.3305, 0.8864, 0.5079], ["Ca", 0.2933, 0.6326, 0.3497], ["O", 0.3629, 0.7243, 0.8382], ["Ca", 0.5249, 0.4545, 0.3118], ["Sm", 0.5425, 0.6882, 0.7791], ["O", 0.4554, 0.5107, 0.7727], ["O", 0.2141, 0.7165, 0.5047], ["Sm", 0.0195, 0.8602, 0.0893], ["O", 0.4272, 0.5329, 0.4773], ["Sm", 0.7944, 0.7883, 0.2914], ["Ca", 0.2852, 0.1553, 0.3035], ["Sm", 0.5377, 0.7116, 0.1683], ["O", 0.4224, 0.796, 0.3349], ["Sm", 0.2984, 0.6128, 0.6644], ["Ca", 0.8002, 0.0243, 0.4353], ["Ca", 0.5788, 0.4586, 0.991], ["O", 0.0417, 0.1971, 0.916], ["Sm", 0.7712, 0.2848, 0.282], ["O", 0.2254, 0.505, 0.9789], ["Ca", 0.9337, 0.0782, 0.8348], ["Ca", 0.5587, 0.7059, 0.4715], ["O", 0.6993, 0.1058, 0.5716], ["Ca", 0.2114, 0.1364, 0.9803], ["O", 0.8799, 0.1945, 0.1535], ["O", 0.8807, 0.9338, 0.9685], ["Ca", 0.8191, 0.252, 0.591], ["O", 0.6676, 0.5899, 0.6183], ["O", 0.8945, 0.9442, 0.2309], ["O", 0.9315, 0.6692, 0.3992], ["O", 0.1283, 0.7607, 0.9681], ["Sm", 0.6237, 0.2055, 0.8486], ["Ca", 0.7906, 0.5297, 0.1041], ["O", 0.6926, 0.3414, 0.7128], ["O", 0.9811, 0.4824, 0.0772], ["O", 0.9126, 0.4429, 0.5711], ["Sm", 0.7655, 0.7793, 0.9557], ["Sm", 0.5432, 0.4306, 0.6207], ["Sm", 0.7688, 0.048, 0.0894], ["O", 0.2965, 0.2501, 0.1143], ["O", 0.664, 0.3681, 0.4456], ["Sm", 0.4868, 0.9503, 0.9391], ["Ca", 0.023, 0.3526, 0.4224], ["O", 0.9832, 0.1704, 0.6647], ["O", 0.6258, 0.8478, 0.8312], ["O", 0.2565, 0.2409, 0.8085], ["O", 0.8843, 0.7069, 0.1276], ["O", 0.1665, 0.2267, 0.4352], ["O", 0.6536, 0.127, 0.2894], ["O", 0.6829, 0.8629, 0.4295], ["O", 0.7968, 0.1662, 0.9201], ["O", 0.6676, 0.8599, 0.1446], ["Ca", 0.3479, 0.1152, 0.718], ["O", 0.1946, 0.4588, 0.6175], ["Ca", 0.2142, 0.8527, 0.8044], ["Ca", 0.0714, 0.8189, 0.4051], ["O", 0.8573, 0.6526, 0.8565], ["Ca", 0.5513, 0.9587, 0.3092], ["O", 0.6311, 0.3822, 0.168], ["Ca", 0.2965, 0.3664, 0.4842], ["O", 0.9715, 0.9564, 0.4714], ["O", 0.1614, 0.4798, 0.3262], ["O", 0.1463, 0.746, 0.2293], ["Sm", 0.806, 0.4922, 0.7627], ["O", 0.4613, 0.7724, 0.6199], ["O", 0.8764, 0.4516, 0.3005], ["Sm", 0.0883, 0.0763, 0.5402], ["O", 0.3962, 0.567, 0.1784], ["O", 0.4043, 0.8176, 0.0763], ["O", 0.4688, 0.0176, 0.489], ["O", 0.3076, 0.9927, 0.8934], ["Sm", 0.9184, 0.3117, 0.9884], ["O", 0.2057, 0.9727, 0.375], ["O", 0.4252, 0.2882, 0.329], ["Ca", 0.3366, 0.3795, 0.8802], ["O", 0.9789, 0.4349, 0.8214], ["O", 0.1315, 0.6642, 0.738], ["Ca", 0.0085, 0.0877, 0.2634], ["O", 0.4366, 0.2748, 0.5968], ["O", 0.4085, 0.0462, 0.2083], ["Sm", 0.0178, 0.5833, 0.2374], ["O", 0.5246, 0.0653, 0.7744], ["Sm", 0.285, 0.9058, 0.202], ["Sm", 0.4941, 0.214, 0.1381], ["O", 0.4972, 0.3021, 0.9527]]}, "run_times": ["r²SCAN and HSE06 on the channel's crystal in our DFT code (4 atoms): 11 s on 16 vCPUs (Intel Xeon).", "melt, quench and vibrations of the glass with PET-MAD, 6 runs (99 atoms): 1,179 to 1,565 s each on 4 vCPUs (AMD EPYC).", "r²SCAN relaxation of the glass in our DFT code, 6 runs (99 atoms): 153 to 1,030 s each on 16 vCPUs (AMD EPYC, Intel Xeon).", "levels of the glass in our DFT code, once with HSE06 and twice with dielectric-dependent PBE0, 6 runs (99 atoms): 249 to 1,017 s each on 16 vCPUs (AMD EPYC, Intel Xeon).", "melt and quench of the insulator on the channel with PET-MAD, 10 runs (285 atoms): 879 to 1,472 s each on 16 vCPUs (AMD EPYC, Intel Xeon).", "r²SCAN relaxation of the stack in our DFT code, 10 runs (375 atoms): 593 to 1,006 s each on 16 vCPUs (AMD EPYC, Intel Xeon)."]}